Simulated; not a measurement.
{"formula": "Rb3PmHo2Se6", "space_group": "C2/m", "property": "effective masses", "method": {"name": "r²SCAN+rVV10 without spin–orbit coupling or phonons, as the bare bands' conductivity masses, averaged over each edge's carriers at 300 K", "program": "Our DFT code and BoltzTraP2 26.3.1", "known_error": "We have no test with 4f electrons in the core, and in our tests against HSE06 with spin–orbit coupling, r²SCAN's mean masses were 8% off for the electrons of 12 semiconductors and 13% off for the holes of nine, which were mostly too light."}, "notes": ["A carrier's mass is the harmonic mean over directions.", "The distance to the next band is the least at one k-point, among the states within 0.1 eV of the edge.", "Real 4f levels, which are left out, can lie within the gap, and then take the place of a band edge.", "Coordinates of k are in the reciprocal axes of the conventional cell.", "The remaining notes are on the crystal's structure and ground state.", "Pm and Ho are calculated as trivalent, with their 4f electrons held in the core, so those moments and levels are left out. Their PAW files are pslibrary's, regenerated with an added f projector that was set by agreement with VASP.", "The gap in r²SCAN+rVV10 is usually too narrow, but the 4f levels that are left out, above all Pr's and Tb's, can really lie inside a wide gap, and make the real one narrower still."], "structure": {"cell": {"a": 7.299, "b": 12.643, "c": 8.265, "beta": 107.13}, "sites": [["Rb", "2a", 0, 0, 0], ["Rb", "4g", 0, 0.3353, 0], ["Pm", "2d", 0, 0.5, 0.5], ["Ho", "4h", 0, 0.1669, 0.5], ["Se", "4i", 0.2247, 0, 0.6978], ["Se", "8j", 0.2368, 0.3294, 0.6986]], "relaxed_in": "r²SCAN+rVV10", "starting_structure": "a calculated one from the Alexandria database"}, "values": {"electron_mass_mₑ": 0.52, "electron_masses_by_direction_mₑ": {"along b": 0.46, "along a": 0.46, "normal to the ab plane": 0.69}, "electron_density_of_states_mass_mₑ": 1.3, "effective_density_of_conduction_states_at_300_K_per_cm3": 3.8e+19, "conduction_bottom_at": "zone-boundary point k = (0, 1, 0)", "distance_to_the_next_conduction_band_eV": 0.34, "hole_mass_mₑ": 0.73, "hole_masses_by_direction_mₑ": {"along a": 0.52, "along b": 0.52, "normal to the ab plane": 3.4}, "hole_density_of_states_mass_mₑ": 1.4, "effective_density_of_valence_states_at_300_K_per_cm3": 4.2e+19, "valence_top_at": "Γ", "distance_to_the_next_valence_band_eV": 0.0}, "ground_state": {"method": "r²SCAN+rVV10", "program": "our DFT code", "energy_above_hull_meV_per_atom": 2, "magnetic_order_without_4f_moments": "none"}, "notes_on_the_results": {"notes": ["Two bands meet at the valence top, to within 5 meV."]}, "run_times": {"this_property": ["Our DFT code, r²SCAN+rVV10 single point with band energies, 6 runs (12 atoms, 30 k-points): from 14 s (bands at 55 k-points) to 47 s (bands at 320 k-points) on 16 vCPUs (Intel Xeon), summing to 3.0 min.", "BoltzTraP2, band interpolation and Boltzmann transport (12 atoms, 6 bands, 679 irreducible k-points): 39 s on 4 vCPUs (AMD EPYC).", "Together these used 51 vCPU-minutes."]}}